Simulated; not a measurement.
{"formula": "LiTlMoO4", "space_group": "Cm", "property": "relaxed structure and formation energy", "method": {"name": "r²SCAN", "program": "our DFT code", "known_error": "On oxides and halides in our tests, it missed measured formation enthalpies by 0.07 eV per atom and volumes by 1% on average. Its competing phases and elements may have used any of our builds. Put on one zero, their energies agreed within 0.13 meV per atom in nine of ten, but about one magnetic run in fifty ended in another state."}, "notes": ["The values with spin–orbit coupling rest on a further run, with no atom moved. All the others leave it out. In our tests on six compounds, our DFT code and VASP differed by 0.01 eV per atom on average in the coupling's effect on the formation energy.", "The hull is built from a list of measured and predicted phases of these elements, in the same method. Most of those were relaxed by a learned potential and then loosely by DFT, which in a few left the potential's cell as it was.", "In our tests the cohesive energies of 22 transition metals missed by 0.4 eV per atom on average, and a compound carries its elements' errors in proportion.", "Without spin–orbit coupling, which lowers free atoms of Tl, Pb, Bi and Po, the cohesive energy is too high.", "A label such as O1 counts that element's sites, in the structure's order.", "The formation energy is relative to bcc Li, hcp Tl, bcc Mo and O₂ molecules.", "Our list of phases has no other structure of this formula, so none was compared.", "In a wide-gap oxide of Ti, V, Nb, Ta, Mo or W, the gap in r²SCAN is typically 0 to 15% below the measured edge of absorption, by our tests.", "With spin–orbit coupling a gap in r²SCAN is usually too narrow, so it needn't be nearer the real one than the gap without."], "values": {"formation_energy_eV_per_atom": -2.002, "energy_above_hull_meV_per_atom": 1, "cohesive_energy_eV_per_atom": 4.95, "band_gap_eV": 3.94, "gap_is_direct": false, "least_direct_gap_eV": 4.27, "density_g_per_cm3": 4.92, "volume_Å3_per_atom": 17.89, "magnetic_order": "none", "formation_energy_with_spin_orbit_eV_per_atom": -1.975, "band_gap_with_spin_orbit_eV": 3.81, "least_direct_gap_with_spin_orbit_eV": 4.21, "dimensions_of_bonding": 3, "is_polar": true, "nearest_neighbours_Å": {"Mo–O": 1.76, "Li–O": 1.92, "Tl–O": 2.61}, "neighbours": {"Li": "4 O (3 at 1.92 and 1 at 1.93 Å) [LiO₄ tetrahedron, angles 100 to 114°]", "Tl": "5 O (1 at 2.61, 2 at 2.72 and 2 at 3.12 Å) [2 more O at 3.48 Å]", "Mo": "4 O (1 at 1.76, 2 at 1.77 and 1 at 1.78 Å) [MoO₄ tetrahedron]", "O1": "1 Mo at 1.76 Å, 1 Li at 1.93 Å and 2 Tl at 3.12 Å", "O2": "1 Mo at 1.78 Å, 1 Li at 1.92 Å and 1 Tl at 2.61 Å", "O3": "1 Mo at 1.77 Å, 1 Li at 1.92 Å and 1 Tl at 2.72 Å"}, "shortest_distances_of_other_pairs_Å": {"Li–Mo": 3.3, "Li–Tl": 3.32, "Tl–Mo": 3.87}, "lowest_mixture_of_other_formulas": [{"formula": "LiTl3Mo2O8", "space_group": "P6_3mc", "share_of_atoms": 0.667, "formation_energy_eV_per_atom": -1.843, "structure_is_from": "the Materials Project"}, {"formula": "Li2MoO4", "space_group": "R-3", "share_of_atoms": 0.333, "formation_energy_eV_per_atom": -2.323, "structure_is_from": "the Materials Project"}], "energy_above_that_mixture_meV_per_atom": 1}, "structure": {"cell": {"a": 9.497, "b": 5.845, "c": 5.339, "beta": 122.35}, "sites": [["Li", "2a", 0, 0, 0], ["Tl", "2a", 0.2541, 0, 0.7334], ["Mo", "2a", 0.7519, 0, 0.2561], ["O", "2a", 0.7868, 0, 0.9636], ["O", "2a", 0.9468, 0, 0.5992], ["O", "4b", 0.138, 0.2522, 0.2313]], "relaxed_in": "r²SCAN", "before_relaxation": {"source": "a calculated one from the Open Quantum Materials Database", "space_group": "Cc", "cell": {"a": 9.438, "b": 5.557, "c": 9.87, "beta": 111.2}, "sites": [["Li", "4a", 0, 0.2373, 0], ["Tl", "4a", 0.1208, 0.2234, 0.3703], ["Mo", "4a", 0.3734, 0.2528, 0.1242], ["O", "4a", 0.0208, 0.0669, 0.6028], ["O", "4a", 0.1933, 0.3341, 0.9912], ["O", "4a", 0.3683, 0.3001, 0.3016], ["O", "4a", 0.4093, 0.0579, 0.6013]]}}, "notes_on_the_results": {"notes": ["DFT reaches this structure both by itself and after a learned potential has taken the relaxation's first steps. No distortion of lower symmetry was looked for, except any that an order of spins or orbitals brings, so the crystal may be unstable against one.", "The crystal's relaxation began in space group Cc with 14 atoms in the primitive cell, and ended within 0.03 Å of the higher symmetry of space group Cm.", "Through its 4 O, Li shares an edge with 1 Tl, and corners with 3 Tl and 4 Mo. Through its 5 O, Tl shares an edge with 1 Li, and corners with 3 Li, 2 Tl (Tl–O–Tl 139°) and 5 Mo. Through its 4 O, Mo shares corners with 4 Li and 5 Tl.", "No moments survive from a start with parallel spins.", "The band gap is indirect, from a point near k = (0, 0.67, 0) to the zone-boundary point k = (1, 0, −0.5). The least direct gap lies at the zone-boundary point k = (0, 0, 0.5). Here k is in the reciprocal axes of the conventional cell."]}, "run_times": {"relaxation_and_ground_state": ["The learned potential PET-MAD, first guess at the structure, which DFT may not use (14 atoms): 16 s on 4 vCPUs (AMD EPYC).", "Our DFT code, r²SCAN single point, 4 runs: from 5 s (7 atoms, 48 k-points) to 43 s (14 atoms, 48 k-points, spin-polarised) on 4 vCPUs, summing to 89 s.", "Our DFT code, r²SCAN relaxation, 4 runs: from 5 s (7 atoms, 336 k-points, 2 steps) to 17 s (14 atoms, 48 k-points, 10 steps) on 16 vCPUs, summing to 43 s.", "Our DFT code, r²SCAN relaxation, 2 runs: 8 s (7 atoms, 72 k-points, 2 steps) and 34 s (14 atoms, 30 k-points, 8 steps) on 4 vCPUs (Intel Xeon).", "Our DFT code, r²SCAN single point with band energies, 2 runs (7 atoms, 72 k-points): 19 s (bands at 58 k-points) and 36 s (bands at 151 k-points) on 4 vCPUs (Intel Xeon).", "Our DFT code, r²SCAN+SOC single point with band energies (7 atoms, 48 k-points, bands at 11 k-points): 18 s on 4 vCPUs (Intel Xeon).", "Our DFT code, r²SCAN+SOC single point with band energies (7 atoms, 48 k-points, with a search for the band edges over many further k-points): 8 s on 16 vCPUs (Intel Xeon).", "Together these used 28 vCPU-minutes."]}}